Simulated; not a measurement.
{"formula": "Ac4RhIr2", "space_group": "C2/m", "property": "Bader charges", "method": {"name": "r²SCAN, with Bader's analysis of the density", "program": "our DFT code", "known_error": "In our tests on over 100 crystals, our DFT code's and VASP's mean charges of an element differed by 0.01 e in the median, and by about 0.3 e at most, in perchlorates, where our DFT code's match a calculation with all the electrons."}, "notes": ["Sites are numbered by element in the order of the structure's list, and are given only where an element's atoms differ by 0.05 e or more.", "A Bader charge is not an oxidation state: in a salt it's usually smaller, and in an alloy it also counts how the atoms share the space.", "Our own script averages the atoms' charges, and gives any maximum of the density on a bond between two like atoms of a non-metal or metalloid to those atoms.", "Electrons between the atoms, as in an electride, count as an atom's unless the density has a maximum there.", "The values leave out spin–orbit coupling."], "structure": {"cell": {"a": 15.002, "b": 4.491, "c": 7.632, "beta": 120.46}, "sites": [["Ac", "4i", 0.1349, 0, 0.7993], ["Ac", "4i", 0.3739, 0, 0.706], ["Rh", "2a", 0, 0, 0], ["Ir", "4i", 0.2409, 0, 0.2399]], "relaxed_in": "r²SCAN", "starting_structure": "a calculated one from the Alexandria database"}, "values": {"mean_charges_e": {"Ac": 1.36, "Rh": -1.42, "Ir": -2.0}, "charges_of_unlike_sites_e": {"Ac1": 1.3, "Ac2": 1.41}, "mean_basin_volumes_Å3": {"Ac": 30.9, "Rh": 29.9, "Ir": 34.0}}, "ground_state": {"method": "r²SCAN", "program": "our DFT code", "energy_above_hull_meV_per_atom": 6, "magnetic_order": "none"}, "run_times": {"this_property": ["Our DFT code, r²SCAN single point with Bader charges (7 atoms, 384 k-points): 99 s on 4 vCPUs (Intel Xeon)."]}}